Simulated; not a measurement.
{"formula": "InGaAs2", "space_group": "I-42d", "property": "point defect", "of": {"defect": "Ga on In's site"}, "method": {"name": "r²SCAN+rVV10 supercell at one k-point, searched from several starting structures in PBEsol, corrected for its size, and set against HSE06's band edges", "program": "VASP 6.6.1, with our DFT code for the band edges and the permittivity, and pydefect 0.10.1 for the correction", "known_error": "This sort of defect wasn't checked systematically, but donors' levels deeper than 0.1 eV were 0.4 eV from measured ones on average, and anion vacancies' 0.6 eV; formation energies were 0.5 eV off for Schottky and Frenkel pairs, nearly all in halides, and a like calculation of neutral oxygen vacancies was 0.8 eV off."}, "notes": ["An electron that might trap itself beside it wasn't sought. Only the nearest neighbours are listed, so longer bonds may be left out."], "caution": "Some of these results are doubtful; see the notes after them.", "values": {"host_band_gap_eV": 0.86, "stable_charges": [0], "transition_levels": [], "formation_energy_with_fermi_level_at_valence_band_top_eV": {"0": 0.09}, "formation_energy_with_fermi_level_in_mid_gap_eV": 0.09, "growth_for_these_energies": {"favours_the_defect": "most", "chemical_potentials_from_elements_at_0_K_eV": {"Ga": -0.16, "In": 0.0}, "in_equilibrium_with": ["the phases into which the crystal would decompose, in its place", "solid GaAs from the Materials Project"]}}, "structure": {"cell": {"a": 5.875, "c": 11.654}, "sites": [["In", "4a", 0, 0, 0], ["Ga", "4b", 0, 0, 0.5], ["As", "8d", 0.2757, 0.25, 0.125]], "relaxed_in": "r²SCAN+rVV10", "starting_structure": "a calculated one from the Alexandria database"}, "ground_state": {"method": "r²SCAN+rVV10", "program": "our DFT code", "energy_above_hull_meV_per_atom": 8, "magnetic_order": "none"}, "notes_on_the_results": {"notes": ["Charges from +2 to −2 were calculated, in a supercell of 48 atoms whose images lie 11.0 Å apart. There, at one mean-value k-point, away from Γ, VASP relaxed 14 defect structures with PBEsol, and then, with r²SCAN+rVV10, the best at each charge that the defect held. A relaxation stops, often at its first step in the second functional, once it is predicted to gain under 4 meV more in the first or 8 meV in the second, and that gain is counted. One that runs out of steps may have up to 50 meV left. The size correction (after Kumagai and Oba) uses a static permittivity of 13.8 to 13.9 by axis, from our DFT code's perturbation theory with r²SCAN. That functional gives this crystal a direct gap of only 0.53 eV, so the permittivity is a rough one, from a coarse k-mesh that avoids the points of high symmetry.", "Aligned by the mean electrostatic potential, HSE06's valence-band top lies 0.15 eV below r²SCAN+rVV10's, and its conduction-band bottom 0.21 eV above r²SCAN+rVV10's, whose gap is 0.50 eV with the supercell's settings. Unless it is said below, a deep level stays put while those edges move, so its depth changes by that edge's shift.", "The defect is neutral at every Fermi level, with no level in the gap.", "At a charge of 0, it has 4 As at 2.48 Å, where In had 4 As at 2.63 Å.", "These energies put the crystal 8 meV per atom above its competing phases of other formulas, which is within the functional's error, so it is taken as level with them, which narrows the chemical potentials' range or fixes them.", "With the Fermi level at the valence-band top, the formation energy is 4.45 eV at a charge of −2. By these runs that charge is never stable, and in a larger cell the defect may not keep it.", "The remaining notes are on the crystal's structure and ground state.", "Only estimates put some other structures of this formula higher, so one may still be lower. They rest partly on a stored DFT result in our DFT code's r²SCAN, shifted by a fit to the scale of our DFT code's r²SCAN+rVV10, and partly on a structure that a learned potential relaxed, and DFT didn't.", "At its size, the gap in r²SCAN+rVV10 is typically 20 to 40% too narrow, by our tests, and can be under half the real one."]}, "run_times": {"this_property": ["Our DFT code, r²SCAN single point, 2 runs (8 atoms): 7 s (75 k-points) and 13 s (200 k-points) on 4 vCPUs (AMD EPYC).", "Our DFT code, r²SCAN single point with band energies, 3 runs (8 atoms): from 10 s (5×5×5 k-mesh, bands at 4 k-points) to 21 s (147 k-points, bands at 70 k-points) on 4 vCPUs (AMD EPYC), summing to 42 s.", "Our DFT code, HSE06 single point (8 atoms, 75 k-points): 31 s on 16 vCPUs (AMD EPYC).", "Our DFT code, r²SCAN DFPT permittivity and Born charges with their ground state (8 atoms, 75 k-points): 9.6 min on 4 vCPUs (AMD EPYC).", "Our DFT code, r²SCAN DFPT Γ-point phonons with their ground state (8 atoms, 75 k-points): 8.4 min on 16 vCPUs (AMD EPYC).", "pydefect, finite-size charge corrections, 13 runs: 2 to 3 s each on 4 vCPUs (AMD EPYC), summing to 32 s.", "Its runs, timed or not, include those on the perfect crystal, and any on an element, but not those behind its hull of competing phases."]}}